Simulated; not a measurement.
{"formula": "Sr3TiMo2O9", "space_group": "C2", "property": "electronic permittivity and Born charges", "method": {"name": "HSE06 perturbation theory, with the ions held, on the structure from r²SCAN+U (U = 1.4 eV on Ti and 2.7 eV on Mo), in its magnetic order", "program": "dft", "known_error": "In our tests of HSE06 on 15 magnetic insulators, beside four in which it gave no value or didn't finish, the electronic permittivity was typically 6% from the measured one, and no crystal's mean error was much over 10%, except in two compounds of Eu, whose values were 20 and 51% too high, but no tested crystal had a moment on a 4d or 5d metal."}, "notes": ["The indices and the reflectance, at normal incidence, hold well below the gap and above the vibrations, and the polarisability is by Clausius and Mossotti's relation. A single permittivity is a mean over directions, and the single index and the reflectance follow from the mean electronic permittivity. The principal indices are listed lowest first, and the birefringence is their spread.", "Tensors have x along a and y in the plane of a and b, and a Born tensor is that of the atom at its site's listed position, with a row for each direction of the field. An element's sites are numbered in the structure's order.", "The structure's stability wasn't tested in HSE06.", "The remaining notes are on the crystal's structure and ground state.", "The gap in r²SCAN+U may be too narrow, but a U on Mo or W can also open a gap in a crystal that is really a metal.", "r²SCAN+U can choose the wrong magnetic order, or give one to a crystal that really has none.", "With a U, an order of the d orbitals can distort a crystal far more than it really does."], "caution": "Some of these results are doubtful; see the notes after them.", "structure": {"cell": {"a": 9.69, "b": 5.657, "c": 6.905, "beta": 90.84}, "sites": [["Sr", "2a", 0, 0, 0], ["Sr", "4c", 0.1676, 0.4997, 0.6628], ["Ti", "2b", 0, 0.0013, 0.5], ["Mo", "4c", 0.1659, 0.4995, 0.1687], ["O", "2a", 0, 0.5075, 0], ["O", "4c", 0.0793, 0.2364, 0.336], ["O", "4c", 0.0807, 0.746, 0.3377], ["O", "4c", 0.1675, 0.9919, 0.6615], ["O", "4c", 0.2479, 0.2588, 0.9975]], "relaxed_in": "r²SCAN+U (U = 1.4 eV on Ti and 2.7 eV on Mo)", "starting_structure": "a guess, made by putting other elements into another crystal's structure, and relaxing or resizing it with learned potentials"}, "values": {"electronic_permittivity": 8.11, "refractive_index": 2.85, "principal_refractive_indices": [2.621, 2.685, 3.201], "birefringence": 0.58, "reflectance_below_the_gap": 0.231, "electronic_polarisability_Å3_per_formula_unit": 31.8, "electronic_permittivity_tensor": [[9.26, 0, 1.42], [0, 6.87, 0], [1.42, 0, 8.19]], "born_charges_e": [{"site": "Sr1", "mean": 2.54, "tensor": [[2.71, 0, -0.32], [0, 2.64, 0], [0.05, 0, 2.29]]}, {"site": "Sr2", "mean": 2.63, "tensor": [[2.55, 0.06, 0.17], [0.03, 2.58, 0.03], [-0.02, -0.01, 2.76]]}, {"site": "Ti", "mean": 7.87, "tensor": [[7.74, 0, 1.31], [0, 7.28, 0], [0.35, 0, 8.57]]}, {"site": "Mo", "mean": 5.37, "tensor": [[5.88, -0.56, -0.23], [-0.58, 5.16, 1.29], [0.53, 1.28, 5.07]]}, {"site": "O1", "mean": -2.09, "tensor": [[-2.78, 0, -0.72], [0, -1.52, 0], [-0.84, 0, -1.97]]}, {"site": "O2", "mean": -2.85, "tensor": [[-2.19, -0.83, 0.64], [-0.91, -3.31, 1.32], [0.86, 1.46, -3.04]]}, {"site": "O3", "mean": -3.16, "tensor": [[-2.27, 0.44, 0.04], [1.1, -3.62, -1.46], [1.03, -2.09, -3.61]]}, {"site": "O4", "mean": -3.45, "tensor": [[-5.1, -0.14, -2.4], [0.19, -1.73, 0.32], [-2.49, 0.1, -3.51]]}, {"site": "O5", "mean": -2.7, "tensor": [[-2.71, 1.91, 1.65], [1.07, -3.28, -1.62], [0.31, -0.71, -2.12]]}]}, "ground_state": {"method": "r²SCAN+U", "program": "dft", "energy_above_hull_meV_per_atom": 9, "magnetic_order": "antiferromagnetic"}, "notes_on_the_results": {"notes": ["Those differ slightly, which adds to the error of any difference between the runs, and can by itself fail a check.", "The field's first k-mesh was too coarse, so HSE06's response is from a finer one.", "Where the gap without exact exchange is narrow or closed, as it is here, HSE06's electronic permittivity can be far off.", "The remaining notes are on the crystal's structure and ground state.", "The crystal's relaxation began in space group P-3m1 with 15 atoms in the primitive cell, and didn't keep that symmetry."]}, "run_times": {"this_property": ["HSE06 single point (30 atoms, 24 k-points, spin-polarised): 38 min on 16 vCPUs (Intel Xeon).", "HSE06 DFPT permittivity and Born charges with their ground state (30 atoms, 24 k-points, spin-polarised): 1.9 h on 32 vCPUs (AMD EPYC).", "PBEsol+U single point, 2 runs (30 atoms, 36 k-points, spin-polarised): 88 s to 1.9 min each on 4 vCPUs (Intel Xeon).", "PBEsol+U single point (30 atoms, 108 k-points, spin-polarised): 57 s on 16 vCPUs (Intel Xeon).", "PBEsol+U search for the lowest filling of the orbitals (30 atoms, 12 k-points, spin-polarised, light settings): 6.6 min on 4 vCPUs (Intel Xeon).", "PBEsol+U single point with band energies, 3 runs (30 atoms, 108 k-points, spin-polarised): from 57 s (bands at 45 k-points) to 99 s (bands at 76 k-points) on 16 vCPUs (AMD EPYC), summing to 3.9 min.", "HSE06 DFPT permittivity and Born charges with their ground state (30 atoms, 72 k-points, further k-points of its own for the field's response, spin-polarised): 47 min on 32 vCPUs (Intel Xeon).", "Together these used 98 vCPU-hours."]}}